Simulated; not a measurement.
{"formula": "Na2CaPuF8", "space_group": "I-4m2", "property": "orbital make-up of the electronic states", "method": {"name": "r²SCAN+U (U = 1 eV on Pu), with Löwdin's projections of the states", "program": "dft", "known_error": "We haven't tested it with a U on an f shell, and without a U another choice of orbitals often changes a share by 10 to 60% of itself, and typically moves a centre by 0.1 eV, or by 0.3 for an early metal's d and 0.7 for a metal's p."}, "notes": ["The DFT code projects the states on free atoms' orbitals, made orthogonal by Löwdin's method, and our own script averages over energy, so counts and shares are approximate.", "A shell's centre is the mean energy of the middle 80% of its filled states, over all its element's atoms, and its marks are the means around their 10% and 90% points. Its count includes its share of the bonds, so a formally empty shell has one too.", "What a shell has below the lowest energy that is counted, as in the 2s bands of N, O and F, is left out, so its count can be short.", "Energies are from the valence-band top, and states are counted down to −12 eV. A shell may have gaps between its marks, so its centre is a mean and needn't be a level. Weight in a distant band can pull a mark far out, and the centre too.", "The U lowers the filled states of the shell that it acts on and raises the empty ones, so these figures depend on its size.", "In reality the 5f states of Pu are much changed by spin–orbit coupling and by correlation, which are left out, so their figures are only a rough guide.", "The shares of the highest filled and the lowest empty state are means over any states that are degenerate with them. Those within 0.3 eV can differ, since a flatter band nearby can outweigh that state.", "The rest of the states lies in shells that aren't named, such as most elements' outer s, or in no orbital, as between the atoms. Most metals' empty p shells aren't projected on, so their neighbours' counts and shares take in part of that weight.", "The empty d shell of Ca is projected on for the shares, and not for the counts.", "The d shells of Ca and Pu are wide enough to take in part of the neighbours' states, so their weight in the filled states can be too high.", "The remaining notes are on the crystal's structure and ground state.", "r²SCAN+U can choose the wrong magnetic order, or give one to a crystal that really has none."], "caution": "The crystal's structure or ground state is in some doubt; see the notes after the results.", "structure": {"cell": {"a": 5.443, "c": 10.847}, "sites": [["Na", "2a", 0, 0, 0], ["Na", "2c", 0, 0.5, 0.25], ["Ca", "2b", 0, 0, 0.5], ["Pu", "2d", 0, 0.5, 0.75], ["F", "16j", 0.2352, 0.2572, 0.6282]], "relaxed_in": "r²SCAN+U (U = 1 eV on Pu)", "starting_structure": "a calculated one from the Open Quantum Materials Database"}, "values": {"filled_shells": {"Pu 6d": {"electrons_per_atom": 1.1, "centre_eV": -3.69, "lower_mark_eV": -4.0, "upper_mark_eV": -3.1}, "Pu 5f": {"electrons_per_atom": 4.6, "centre_eV": -1.09, "lower_mark_eV": -3.3, "upper_mark_eV": -0.1}, "F 2p": {"electrons_per_atom": 5.6, "centre_eV": -2.62, "lower_mark_eV": -3.8, "upper_mark_eV": -1.6}}, "shares_within_0.3_eV_of_the_valence_band_top_percent": {"Pu 5f": 69, "F 2p": 28, "the rest": 2}, "shares_within_0.3_eV_of_the_conduction_band_bottom_percent": {"Pu 5f": 92, "F 2p": 7, "the rest": 2}, "shares_of_the_highest_filled_state_percent": {"Pu 5f": 65, "F 2p": 32, "the rest": 2}, "shares_of_the_lowest_empty_state_percent": {"Pu 5f": 93, "F 2p": 5, "the rest": 2}, "other_spins_edge_below_the_valence_band_top_eV": 1.24, "other_spins_edge_above_the_conduction_band_bottom_eV": 1.0, "top_and_bottom_have_opposite_spins": false}, "ground_state": {"method": "r²SCAN+U", "program": "dft", "energy_above_hull_meV_per_atom": 0, "magnetic_order": "ferromagnetic", "kind_of_order_is_decided_in_this_method": false}, "notes_on_the_results": {"notes": ["The remaining notes are on the crystal's structure and ground state.", "The ground state's moments on plutonium are the spins alone, without the orbital moments that spin–orbit coupling brings. The real moments on plutonium, and their order, may be quite different, or they may vanish.", "The magnetic order is undecided, since the lowest states are too close to rank with confidence.", "The gap depends on the order: in r²SCAN+U and on the same k-points, another state, with opposed spins and no net moment, has a gap that is 0.08 eV wider.", "An order of the f orbitals shifts atoms by up to 0.02 Å, which is averaged out in the structure that is given.", "The electrons with a U may settle in several states, and this is the lowest that a search found in this cell."]}, "run_times": {"this_property": ["r²SCAN+U single point with density of states, 2 runs (12 atoms, 5×5×5 k-mesh, 1,440-point k-mesh for the density of states, spin-polarised): 1.7 to 2.3 min each on 16 vCPUs (Intel Xeon).", "Of these, the runs added for the analysis of the shells (methods run: r²SCAN+U) used 27 vCPU-minutes.", "Of these, the runs added for the analysis of the band edges (methods run: r²SCAN+U) used 37 vCPU-minutes.", "A calculation may also rest on runs that weren't added for it."]}}